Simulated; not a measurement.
{"formula": "Ca8Y", "space_group": "I4/mmm", "property": "relaxed structure and formation energy", "method": {"name": "r²SCAN", "program": "dft", "known_error": "On alloys and other crystals with few anions or none in our tests, it missed measured formation enthalpies by 0.05 eV per atom and volumes by 1.5% on average. Its competing phases and elements may have used any of our builds. Put on one zero, their energies agreed within 0.13 meV per atom in nine of ten, but about one magnetic run in fifty ended in another state."}, "notes": ["A learned potential took the relaxation's first steps, and DFT finished it. No distortion of lower symmetry was looked for, except any that an order of spins or orbitals brings, so the crystal may be unstable against one.", "The hull is built from a list of measured and predicted phases of these elements, in the same method. Most of those were relaxed by a learned potential and then loosely by DFT, which in a few left the potential's cell as it was.", "In our tests the cohesive energies of 22 transition metals missed by 0.4 eV per atom on average, and a compound carries its elements' errors in proportion.", "The states at the Fermi level are averaged over about 0.1 eV.", "A label such as Ca1 counts that element's sites, in the structure's order.", "The formation energy is relative to fcc Ca and hcp Y (ferromagnetic in r²SCAN, unlike the real metal; the moments lower that metal by about 40 meV per Y atom).", "Our list of phases has no other structure of this formula, so none was compared."], "caution": "Some of these results are doubtful; see the notes after them.", "values": {"formation_energy_eV_per_atom": 0.052, "energy_above_hull_meV_per_atom": 52, "cohesive_energy_eV_per_atom": 2.26, "band_gap_eV": 0.0, "states_at_fermi_level_per_eV_per_atom": 1.16, "unenhanced_sommerfeld_coefficient_mJ_per_K2_per_mol_of_atoms": 2.74, "density_g_per_cm3": 1.81, "volume_Å3_per_atom": 41.76, "magnetic_order": "antiferromagnetic", "kind_of_order_is_decided_in_this_method": true, "net_moment_μB_per_formula_unit": 0.0, "dimensions_of_bonding": 3, "is_polar": false, "nearest_neighbours_Å": {"Ca–Ca": 3.82, "Ca–Y": 3.85}, "neighbours": {"Ca1": "10 Ca at 3.82 to 3.98 Å and 2 Y at 3.85 Å [cuboctahedron]", "Ca2": "1 Y at 3.85 Å and 11 Ca at 3.86 to 4.01 Å [cuboctahedron]", "Y": "12 Ca at 3.85 Å [cuboctahedron]"}, "lowest_mixture_of_other_formulas": [{"formula": "Ca", "share_of_atoms": 0.889}, {"formula": "Y", "share_of_atoms": 0.111}], "energy_above_that_mixture_meV_per_atom": 52}, "structure": {"cell": {"a": 11.715, "c": 5.477}, "sites": [["Ca", "8h", 0.3371, 0.3371, 0], ["Ca", "8i", 0.3289, 0, 0], ["Y", "2a", 0, 0, 0]], "relaxed_in": "r²SCAN", "before_relaxation": {"source": "a calculated one from the Alexandria database", "space_group": "I4/mmm", "cell": {"a": 11.542, "c": 5.506}, "sites": [["Ca", "8h", 0.3363, 0.3363, 0], ["Ca", "8i", 0.3297, 0, 0], ["Y", "2a", 0, 0, 0]]}}, "notes_on_the_results": {"notes": ["The relaxed crystal is itself among the listed phases, one from Alexandria.", "Only some starts reach its moments, and DFT often gives such a metal moments that the real one lacks, so this one's may not be real."]}, "run_times": {"relaxation_and_ground_state": ["The learned potential PET-MAD, first guess at the structure, which DFT may not use (9 atoms): 9 s on 4 vCPUs (Intel Xeon).", "r²SCAN single point, 10 runs: from 7 s (9 atoms, 192 k-points, light settings) to 2.8 min (18 atoms, 80 k-points, spin-polarised, light settings) on 4 vCPUs, summing to 8.3 min.", "r²SCAN relaxation, 5 runs (9 atoms): from 13 s (320 k-points, 2 steps) to 2.6 min (160 k-points, spin-polarised, 5 steps) on 4 vCPUs, summing to 7.3 min.", "r²SCAN relaxation (18 atoms, 147 k-points, spin-polarised, 4 steps): 88 s on 16 vCPUs (AMD EPYC).", "r²SCAN single point with band energies (18 atoms, 147 k-points, bands at 107 k-points, spin-polarised): 1.9 min on 16 vCPUs (Intel Xeon).", "Together these used 1.9 vCPU-hours."]}}